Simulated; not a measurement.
{"formula": "MgCr3(SO4)6", "space_group": "R3", "property": "relaxed structure and formation energy", "method": {"name": "r²SCAN+U (U = 1 eV on Cr)", "program": "dft", "known_error": "On oxides and halides with a U in our tests, it missed measured formation enthalpies by 0.03 eV per atom and volumes by 1% on average. Its competing phases and elements may have used one too. Put on one zero, their energies agreed within 0.13 meV per atom in nine of ten, but about one magnetic run in fifty ended in another state."}, "notes": ["A learned potential took the relaxation's first steps, and DFT finished it. No distortion of lower symmetry was looked for, except any that an order of spins or orbitals brings, so the crystal may be unstable against one.", "The hull is built from a list of measured and predicted phases of these elements, in the same method. Most of those were relaxed by a learned potential and then loosely by DFT, which in a few left the potential's cell as it was.", "The energies of the metals with a U, and of O₂, F₂ and Cl₂, each have a shift that is fitted to measured formation enthalpies.", "A label such as Cr1 counts that element's sites, in the structure's order.", "The formation energy is relative to hcp Mg, Cr's fitted energy, orthorhombic S₈ and O₂'s fitted energy.", "Our list of phases has no other structure of this formula, so none was compared.", "The relaxed crystal is itself among the listed phases, one from the Materials Project.", "In our tests on oxides, the gap in r²SCAN with a U missed measured ones by 0.5 eV on average, and was about as often too wide as too narrow.", "r²SCAN+U can choose the wrong magnetic order, or give one to a crystal that really has none."], "caution": "Some of these results are doubtful; see the notes after them.", "values": {"formation_energy_eV_per_atom": -1.807, "energy_above_hull_meV_per_atom": 13, "band_gap_eV": 0.19, "gap_is_direct": false, "least_direct_gap_eV": 0.25, "density_g_per_cm3": 2.96, "volume_Å3_per_atom": 12.47, "magnetic_order": "ferromagnetic", "kind_of_order_is_decided_in_this_method": true, "net_moment_μB_per_formula_unit": 8.0, "dimensions_of_bonding": 3, "is_polar": true, "nearest_neighbours_Å": {"S–O": 1.44, "Cr–O": 1.9, "Mg–O": 2.03}, "neighbours": {"Mg": "6 O (3 at 2.03 and 3 at 2.04 Å) [MgO₆ octahedron, angles 84 to 100°]", "Cr1 and Cr3": "6 O at 1.96 to 1.99 Å [CrO₆ octahedron, angles 84 to 100°]", "Cr2": "6 O (3 at 1.90 and 3 at 1.93 Å) [CrO₆ octahedron]", "S1 and S2": "4 O at 1.44 to 1.51 Å", "O1 and O2": "1 S at 1.44 Å and 1 Mg at 2.03 to 2.04 Å", "O3, O4, O5, O6, O7 and O8": "1 S at 1.47 to 1.51 Å and 1 Cr at 1.90 to 1.99 Å (S–O–Cr 135 to 153°)"}, "lowest_mixture_of_other_formulas": [{"formula": "Cr2(SO4)3", "space_group": "R-3", "share_of_atoms": 0.75, "formation_energy_eV_per_atom": -1.794}, {"formula": "MgS2O7", "space_group": "P-1", "share_of_atoms": 0.147, "formation_energy_eV_per_atom": -1.896, "structure_is_from": "the Materials Project"}, {"formula": "MgSO4", "space_group": "Cmcm", "share_of_atoms": 0.088, "formation_energy_eV_per_atom": -2.221, "structure_is_from": "the Materials Project"}, {"formula": "O2", "share_of_atoms": 0.015}], "energy_above_that_mixture_meV_per_atom": 13}, "structure": {"cell": {"a": 8.126, "c": 22.241}, "sites": [["Mg", "3a", 0, 0, 0.0002], ["Cr", "3a", 0, 0, 0.2055], ["Cr", "3a", 0, 0, 0.5108], ["Cr", "3a", 0, 0, 0.7138], ["S", "9b", 0.0422, 0.6683, 0.7758], ["S", "9b", 0.0459, 0.3746, 0.2734], ["O", "9b", 0.021, 0.8056, 0.053], ["O", "9b", 0.039, 0.2155, 0.9448], ["O", "9b", 0.082, 0.2182, 0.5604], ["O", "9b", 0.0983, 0.2317, 0.2563], ["O", "9b", 0.1405, 0.459, 0.331], ["O", "9b", 0.1664, 0.7075, 0.4361], ["O", "9b", 0.1902, 0.7531, 0.8232], ["O", "9b", 0.1913, 0.7484, 0.1288]], "relaxed_in": "r²SCAN+U (U = 1 eV on Cr)", "before_relaxation": {"source": "a calculated one from the Materials Project", "space_group": "R3", "cell": {"a": 8.304, "c": 22.342}, "sites": [["Mg", "3a", 0, 0, 0], ["Cr", "3a", 0, 0, 0.2074], ["Cr", "3a", 0, 0, 0.5086], ["Cr", "3a", 0, 0, 0.714], ["S", "9b", 0.0438, 0.6707, 0.7757], ["S", "9b", 0.0452, 0.3757, 0.2736], ["O", "9b", 0.0116, 0.8017, 0.0529], ["O", "9b", 0.0328, 0.212, 0.9448], ["O", "9b", 0.077, 0.219, 0.5591], ["O", "9b", 0.0926, 0.2302, 0.259], ["O", "9b", 0.1393, 0.4619, 0.3308], ["O", "9b", 0.1638, 0.7008, 0.4375], ["O", "9b", 0.1845, 0.7465, 0.8247], ["O", "9b", 0.1874, 0.7444, 0.1255]]}}, "notes_on_the_results": {"notes": ["Through its 6 O, Mg shares corners with 6 S. Through its 6 O, each Cr shares corners with 6 S. Through its 4 O, each S shares corners with 1 Mg and 3 Cr.", "Occupations of the d shells' natural orbitals, out of 1 for each spin, with U = 1 eV on Cr: Cr1, majority 0.97, 0.96 × 2, 0.28 × 2 and minority 0.22 × 2, 0.09, 0.08 × 2; Cr2, majority 0.97 × 2, 0.55, 0.34 × 2 and minority 0.28 × 2, 0.16, 0.11 × 2; Cr3, majority 0.97 × 2, 0.94, 0.27 × 2 and minority 0.21 × 2, 0.09 × 2, 0.08.", "The electrons with a U may settle in several states, and this is the lowest that a search found in this cell.", "The band gap is indirect, from the zone-boundary point k = (0.5, 0, 0.5) to Γ. Both edges of the gap belong to the majority spin. The least direct gap within one spin lies at the zone-boundary point k = (0.5, 0, 0.5). Here k is in the reciprocal axes of the conventional cell."]}, "run_times": {"relaxation_and_ground_state": ["The learned potential PET-OMat, first guess at the structure, which DFT may not use (34 atoms): 15 s on 4 vCPUs (Intel Xeon).", "r²SCAN+U single point, 28 runs (spin-polarised): from 13 s (34 atoms, 25 k-points) to 2.0 min (136 atoms, 16 k-points, light settings) on 16 vCPUs (AMD EPYC), summing to 20 min.", "r²SCAN+U single point, 6 runs (34 atoms, 16 k-points, spin-polarised, light settings): 19 to 51 s each on 4 vCPUs (AMD EPYC), summing to 4.0 min.", "r²SCAN+U search for the lowest filling of the orbitals, 2 runs (34 atoms, 9 k-points, spin-polarised, light settings): 31 s to 2.2 min each on 4 vCPUs (AMD EPYC).", "r²SCAN+U relaxation, 3 runs (spin-polarised): from 49 s (34 atoms, 4×4×4 k-mesh, 7 steps) to 1.8 min (34 atoms, 98 k-points, 11 steps) on 16 vCPUs (AMD EPYC), summing to 3.7 min.", "r²SCAN+U single point (34 atoms, 4×4×4 k-mesh, light settings): 25 s on 16 vCPUs (AMD EPYC).", "r²SCAN+U single point with band energies, 3 runs (34 atoms, 98 k-points, spin-polarised): from 38 s (bands at 15 k-points) to 83 s (bands at 70 k-points) on 16 vCPUs (AMD EPYC), summing to 2.9 min.", "Together these used 7.7 vCPU-hours."]}}